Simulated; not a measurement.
{"formula": "ZrSiO4", "space_group": "I4_1/amd", "property": "a dopant's or impurity's charge states, levels and formation energy", "of": {"defect": "interstitial Mo"}, "series": ["Guests between the atoms in ZrSiO4 (I4_1/amd)", "Mo between the atoms in different crystals"], "results": {"r²SCAN": {"method": {"name": "r²SCAN supercell at one k-point, searched from several starting structures in PBEsol, with more supplied afterwards, corrected for its size, and set against HSE06's band edges, with the energies of the states that are stable or nearly so from a larger supercell of 252 atoms", "program": "VASP 6.6.1 for the supercells and the alignment of the band edges, and our DFT code for the host's permittivities, gap in HSE06 and competing phases, with our own scripts for the search, the relaxations and the size correction", "known_error": "As it's run here, against 10 measured levels of interstitials (all in Si or Ge), this method was 0.08 eV off on average, or 7% of the gap (18% at worst), where guessing mid-gap is 27% off. Any that it didn't find in the gap (2) count as at its edge. That passed our mark. As it's run here, against 33 measured levels of 4d and 5d metals on a site (21 in Si or Ge), this method was 0.18 eV off on average, or 14% of the gap (35% at worst), and mostly too high, where guessing mid-gap is 26% off. Any that it didn't find in the gap (5) count as at its edge. That passed our mark. The tests of the method as it's run here weren't blind: the calculation, and our rules for which values count, were refined after results on those cases had been seen, though nothing was fitted to them. Formation energies were checked only for 8 interstitial 3d metals in Si, and were 0.43 eV (16%) from measured ones on average, and mostly too low.", "formation_energies": "They are VASP's, all lowered by 0.18 eV, which is our DFT code's difference from it on single points at a charge of +2, each with its own elements. That is because VASP's PAW files here are lighter."}, "values": {"host_band_gap_in_HSE06_eV": 6.45, "stable_charges": [6, 5, 3, 2, 1, 0, -2], "further_charges_may_be_stable": true, "transition_levels": [{"charges": "+6/+5", "above_valence_band_eV": 1.52, "below_conduction_band_eV": 4.93}, {"charges": "+5/+3", "above_valence_band_eV": 2.08, "below_conduction_band_eV": 4.37}, {"charges": "+3/+2", "above_valence_band_eV": 2.87, "below_conduction_band_eV": 3.58}, {"charges": "+2/+1", "above_valence_band_eV": 3.96, "below_conduction_band_eV": 2.49}, {"charges": "+1/0", "above_valence_band_eV": 4.81, "below_conduction_band_eV": 1.64}, {"charges": "0/-2", "above_valence_band_eV": 5.44, "below_conduction_band_eV": 1.01}], "formation_energy_with_fermi_level_at_valence_band_top_eV": {"+6": -10.31, "+5": -8.79, "+4": -6.64, "+3": -4.62, "+2": -1.75, "+1": 2.21, "0": 7.02, "-1": 12.72, "-2": 17.9}, "formation_energy_with_fermi_level_in_mid_gap_eV": 4.69, "growth_for_these_energies": {"favours_the_defect": "most", "chemical_potentials_from_elements_at_0_K_eV": {"Mo": 0.0}, "in_equilibrium_with": ["elemental Mo"]}, "unpaired_electrons": {"+6": 0, "+5": 1, "+3": 3, "+2": 2, "+1": 1, "0": 0, "-2": 0}}, "bader_charges": {"method": "Bader's partition of r²SCAN's density in our DFT code, on VASP's structures and spins, in units of e. They are usually much smaller than formal charges.", "by_the_cell's_charge": {"+6": {"guest": 2.84, "nearest_neighbours": [{"element": "O", "count": 4, "mean_charge": -1.06, "in_the_perfect_crystal": -1.52}]}, "+5": {"guest": 2.51, "nearest_neighbours": [{"element": "O", "count": 5, "mean_charge": -1.28, "in_the_perfect_crystal": -1.52}]}, "+3": {"guest": 1.85, "nearest_neighbours": [{"element": "O", "count": 6, "mean_charge": -1.48, "in_the_perfect_crystal": -1.52}]}, "+2": {"guest": 1.51, "nearest_neighbours": [{"element": "O", "count": 6, "mean_charge": -1.49, "in_the_perfect_crystal": -1.52}]}, "+1": {"guest": 1.15, "nearest_neighbours": [{"element": "Si", "count": 2, "mean_charge": 3.32, "in_the_perfect_crystal": 3.32}, {"element": "O", "count": 6, "mean_charge": -1.51, "in_the_perfect_crystal": -1.52}]}, "0": {"guest": 0.75, "nearest_neighbours": [{"element": "Si", "count": 2, "mean_charge": 3.3, "in_the_perfect_crystal": 3.32}, {"element": "O", "count": 6, "mean_charge": -1.52, "in_the_perfect_crystal": -1.52}]}, "−2": {"guest": 0.22, "nearest_neighbours": [{"element": "Si", "count": 2, "mean_charge": 2.91, "in_the_perfect_crystal": 3.32}, {"element": "O", "count": 5, "mean_charge": -1.49, "in_the_perfect_crystal": -1.52}]}}}, "second_code": {"method": "Our DFT code repeated the stable states in r²SCAN as single points on VASP's structures and spins, with its own PAW files and its own energies of the elements. It then searched each for a lower electronic state, with the spin free and the atoms held. The structures, the band edges, any change in a larger supercell and any hydrogen-like estimate are taken from the first calculation, so those aren't checked.", "levels_above_valence_band": {"(+6/+5)": {"VASP_eV": 1.52, "dft_eV": 1.52, "difference_as_percent_of_the_gap": 0.0}, "(+5/+3)": {"VASP_eV": 2.08, "dft_eV": 2.09, "difference_as_percent_of_the_gap": 0.1}, "(+3/+2)": {"VASP_eV": 2.87, "dft_eV": 2.89, "difference_as_percent_of_the_gap": 0.4}, "(+2/+1)": {"VASP_eV": 3.96, "dft_eV": 3.99, "difference_as_percent_of_the_gap": 0.4}, "(+1/0)": {"VASP_eV": 4.81, "dft_eV": 4.85, "difference_as_percent_of_the_gap": 0.6}, "(0/−2)": {"VASP_eV": 5.44, "dft_eV": 5.45, "difference_as_percent_of_the_gap": 0.2}}, "formation_energy_from_the_elements_in_mid_gap": {"VASP_eV": 4.88, "dft_eV": 4.69, "difference_as_percent": -3.8}, "search_by_charge": {"+6": "It found no state more than 0.05 eV lower.", "+5": "It found no state more than 0.05 eV lower.", "+3": "It found no state more than 0.05 eV lower.", "+2": "It found no state more than 0.05 eV lower.", "+1": "It found no state more than 0.05 eV lower.", "0": "It found no state more than 0.05 eV lower.", "−2": "It found no state more than 0.05 eV lower."}}, "g0w0": {"method": "Our DFT code ran G₀W₀ from r²SCAN, without spin–orbit coupling, on the host's own cell, with a k-mesh of 3×3×3, and on the defect's closed shells, with the supercell's 96 sites and one k-point. A closed shell's quasiparticle gives the level with the atoms held, and our own code corrects that for the cell's size, taking its charge as a point. VASP's energy of the relaxation that follows is added where an electron leaves, and subtracted where one arrives. A level that takes several electrons at once is the mean of its steps. These levels weren't converged in the cell's size or checked against measurements, and a d or f level can depend strongly on the functional from which G₀W₀ starts.", "host's_gap_eV": 7.19, "levels": {"(+6/+5)": {"r²SCAN's_level_as_percent_of_HSE06's_gap": 24, "G₀W₀'s_level_above_its_valence_band_eV": 1.66, "as_percent_of_its_gap": 23, "steps": [{"from_charge": 6, "to_charge": 5, "G₀W₀'s_level_with_the_atoms_held_eV": 3.16, "r²SCAN's_relaxation_energy_eV": 0.83, "change_in_a_larger_supercell_eV": -0.67}]}, "(+1/0)": {"r²SCAN's_level_as_percent_of_HSE06's_gap": 75, "G₀W₀'s_level_above_its_valence_band_eV": 5.21, "as_percent_of_its_gap": 72, "steps": [{"from_charge": 0, "to_charge": 1, "G₀W₀'s_level_with_the_atoms_held_eV": 4.34, "r²SCAN's_relaxation_energy_eV": 0.89, "change_in_a_larger_supercell_eV": -0.02}]}, "(0/−2)": {"r²SCAN's_level_as_percent_of_HSE06's_gap": 84, "G₀W₀'s_level_above_its_valence_band_eV": 5.89, "as_percent_of_its_gap": 82, "steps": [{"from_charge": 0, "to_charge": -1, "G₀W₀'s_level_with_the_atoms_held_eV": 6.89, "r²SCAN's_relaxation_energy_eV": 0.64, "change_in_a_larger_supercell_eV": -0.02}, {"from_charge": -2, "to_charge": -1, "G₀W₀'s_level_with_the_atoms_held_eV": 4.76, "r²SCAN's_relaxation_energy_eV": 0.79, "change_in_a_larger_supercell_eV": 0.01}]}}}}, "HSE06": {"method": {"name": "HSE06 supercell at one k-point, with the atoms relaxed from where r²SCAN left them after a search in PBEsol, and from the structures that were supplied afterwards, and corrected for its size, with r²SCAN's changes of energy in a larger supercell of 252 atoms", "program": "Our DFT code, after the semilocal runs in VASP 6.6.1, with our own scripts for the search, the relaxations and the size correction", "known_error": "As it's run here, against 9 measured levels of interstitials (all in Si or Ge), this method was 0.13 eV off on average, or 12% of the gap (28% at worst), where guessing mid-gap is 26% off. Any that it didn't find in the gap (2) count as at its edge. That missed our pass mark, since it lacked over a fifth of the levels. It gave no value for 1 more. As it's run here, against 33 measured levels of 4d and 5d metals on a site (21 in Si or Ge), this method was 0.12 eV off on average, or 10% of the gap (32% at worst), and mostly too high, where guessing mid-gap is 26% off. Any that it didn't find in the gap (6) count as at its edge. That passed our mark. The tests of the method as it's run here weren't blind: the calculation, and our rules for which values count, were refined after results on those cases had been seen, though nothing was fitted to them."}, "values": {"host_band_gap_eV": 6.46, "stable_charges": [6, 5, 4, 3, 2, 1, 0, -2], "transition_levels": [{"charges": "+6/+5", "above_valence_band_eV": 1.22, "below_conduction_band_eV": 5.24}, {"charges": "+5/+4", "above_valence_band_eV": 2.04, "below_conduction_band_eV": 4.42}, {"charges": "+4/+3", "above_valence_band_eV": 2.09, "below_conduction_band_eV": 4.37}, {"charges": "+3/+2", "above_valence_band_eV": 2.89, "below_conduction_band_eV": 3.56}, {"charges": "+2/+1", "above_valence_band_eV": 4.05, "below_conduction_band_eV": 2.41}, {"charges": "+1/0", "above_valence_band_eV": 4.93, "below_conduction_band_eV": 1.53}, {"charges": "0/-2", "above_valence_band_eV": 5.52, "below_conduction_band_eV": 0.93}], "capture_of_a_carrier": {"charge_before": 3, "captures": "electron", "zero_phonon_line_eV": 3.56, "relaxation_energy_eV": 0.96, "mean_phonon_energy_meV": 78, "huang_rhys_factor": 12.3, "classical_barrier_to_nonradiative_capture_eV": 1.75, "emission_peak_if_radiative_eV": 2.6, "emission_width_at_300_K_eV": 0.68}}}, "DD-RSH-CAM": {"method": {"name": "DD-RSH-CAM supercell at one k-point, with the atoms relaxed from where r²SCAN left them after a search in PBEsol, and from the structures that were supplied afterwards, and corrected for its size, with r²SCAN's changes of energy in a larger supercell of 252 atoms", "program": "Our DFT code, after the semilocal runs in VASP 6.6.1, with our own scripts for the search, the relaxations and the size correction", "known_error": "As it's run here, against 9 measured levels of interstitials (all in Si or Ge), this method was 0.23 eV off on average, or 20% of the gap (54% at worst), and mostly too high, where guessing mid-gap is 26% off. Any that it didn't find in the gap (2) count as at its edge. That missed our pass mark, since it lacked over a fifth of the levels. It gave no value for 1 more. As it's run here, against 31 measured levels of 4d and 5d metals on a site (21 in Si or Ge), this method was 0.17 eV off on average, or 13% of the gap (32% at worst), and mostly too high, where guessing mid-gap is 25% off. Any that it didn't find in the gap (6) count as at its edge. That passed our mark. It gave no value for 2 more. The tests of the method as it's run here weren't blind: the calculation, and our rules for which values count, were refined after results on those cases had been seen, though nothing was fitted to them."}, "values": {"host_band_gap_eV": 8.0, "stable_charges": [6, 5, 4, 3, 2, 1, 0, -2], "transition_levels": [{"charges": "+6/+5", "above_valence_band_eV": 2.04, "below_conduction_band_eV": 5.95}, {"charges": "+5/+4", "above_valence_band_eV": 2.87, "below_conduction_band_eV": 5.12}, {"charges": "+4/+3", "above_valence_band_eV": 2.97, "below_conduction_band_eV": 5.02}, {"charges": "+3/+2", "above_valence_band_eV": 4.05, "below_conduction_band_eV": 3.95}, {"charges": "+2/+1", "above_valence_band_eV": 5.22, "below_conduction_band_eV": 2.78}, {"charges": "+1/0", "above_valence_band_eV": 6.1, "below_conduction_band_eV": 1.89}, {"charges": "0/-2", "above_valence_band_eV": 6.68, "below_conduction_band_eV": 1.32}], "capture_of_a_carrier": {"charge_before": 2, "captures": "hole", "zero_phonon_line_eV": 4.05, "relaxation_energy_eV": 1.08, "mean_phonon_energy_meV": 78, "huang_rhys_factor": 14.0, "classical_barrier_to_nonradiative_capture_eV": 2.03, "emission_peak_if_radiative_eV": 2.97, "emission_width_at_300_K_eV": 0.72}}}}, "formation_energy_from_the_elements_in_mid_gap": {"about": "The guest comes from its element at 0 K, and any atom that it replaces returns to its own, so no compound limits their chemical potentials. The Fermi level is in the middle of HSE06's gap, and each method has its own lowest charge there. The elements have r²SCAN's structures and magnetic orders in each method, but for weak moments and moves worth under 0.05 eV, and any change that r²SCAN found in a larger supercell is added in each. Unless it's noted otherwise, the r²SCAN and rev-vdW-DF2 values are VASP's, shifted by our DFT code's difference from it on single points in r²SCAN. The HSE06 value comes from the same code and supercells as its levels, with no dispersion forces. The rev-vdW-DF2 value comes from single points in VASP on r²SCAN's structures and spins, at each charge within 0.5 eV of the lowest in r²SCAN. HSE06's and rev-vdW-DF2's formation energies haven't been checked against measurements. HSE06's value rests on elemental Mo, and a hybrid is poorly suited to a metal with partly filled d bands.", "r²SCAN": {"program": "VASP, shifted towards our DFT code", "charge": 2, "energy_eV": 4.69}, "HSE06": {"program": "our DFT code", "charge": 2, "energy_eV": 4.46, "by_charge_with_fermi_level_at_valence_band_top_eV": {"+6": -10.23, "+5": -9.01, "+4": -6.98, "+3": -4.89, "+2": -2.0, "+1": 2.06, "0": 6.98, "−2": 18.03}}, "rev-vdW-DF2": {"program": "VASP, shifted towards our DFT code", "charge": 2, "energy_eV": 5.01}, "agreement": {"on_the_sign": "they agree", "spread_eV": 0.55, "spread_as_percent_of_the_mean_size": 12}}, "explaining_quantities": {"about": "These are for the first supercell, and the charges that came out stable, except those whose energy is only an estimate. Each functional relaxes from the last one's structure, and stops once it's predicted to gain under 8 meV more (16 in r²SCAN, after its first step), so distances may be a few hundredths of an Å off its own minimum, or still the last one's. One k-point can split bonds that should be equal, by as much as 6% for a soft centre in a narrow gap, and so a splitting of that size doesn't show a real distortion. A guest's move off its site may be false too. Orbitals are Kohn–Sham ones at the supercell's one k-point, which misses the band edges, and count from that functional's own valence-band top with no correction for the cell's charge, so they aren't transition levels. The nearest atoms needn't all be bonded.", "host_band_edges_on_r²SCAN's_structure_with_the_mean_potentials_aligned": {"r²SCAN": {"valence_band_top_eV": 0.0, "conduction_band_bottom_eV": 5.23}, "HSE06": {"valence_band_top_eV": -0.82, "conduction_band_bottom_eV": 5.63}}, "host_static_permittivity_in_r²SCAN_principal_values": [11.9, 12.6, 12.6], "r²SCAN": {"moments_and_shares": "within VASP's atomic spheres", "by_charge": {"+6": {"nearest_atoms_Å": {"O": [1.75, 1.75, 1.83, 1.83]}, "largest_move_of_a_host_atom_Å": 1.79, "the_cell's_moment_μB": 0, "highest_filled_orbital": {"eV": -0.03, "percent_on_the_guest": 0}, "lowest_empty_orbital": {"eV": 2.83, "percent_on_the_guest": 70}}, "+5": {"nearest_atoms_Å": {"O": [1.74, 1.82, 2.04, 2.04, 2.07]}, "largest_move_of_a_host_atom_Å": 1.82, "the_cell's_moment_μB": 1, "moment_on_the_guest_μB": 0.8, "highest_filled_orbital": {"eV": 1.23, "percent_on_the_guest": 69}, "lowest_empty_orbital": {"eV": 2.78, "percent_on_the_guest": 71}}, "+3": {"nearest_atoms_Å": {"O": [2.03, 2.03, 2.09, 2.09, 2.11, 2.11]}, "largest_move_of_a_host_atom_Å": 0.34, "the_cell's_moment_μB": 3, "moment_on_the_guest_μB": 2.3, "highest_filled_orbital": {"eV": 1.57, "percent_on_the_guest": 76}, "lowest_empty_orbital": {"eV": 3.1, "percent_on_the_guest": 57}}, "+2": {"nearest_atoms_Å": {"O": [2.08, 2.08, 2.14, 2.14, 2.14, 2.15]}, "largest_move_of_a_host_atom_Å": 0.39, "the_cell's_moment_μB": 2, "moment_on_the_guest_μB": 1.67, "highest_filled_orbital": {"eV": 2.39, "percent_on_the_guest": 60}, "lowest_empty_orbital": {"eV": 3.76, "percent_on_the_guest": 62}}, "+1": {"nearest_atoms_Å": {"O": [2.15, 2.15, 2.16, 2.16, 2.21, 2.21], "Si": [2.6, 2.6], "Zr": [2.67, 2.67]}, "largest_move_of_a_host_atom_Å": 0.47, "the_cell's_moment_μB": 1, "moment_on_the_guest_μB": 0.92, "highest_filled_orbital": {"eV": 3.22, "percent_on_the_guest": 67}, "lowest_empty_orbital": {"eV": 4.47, "percent_on_the_guest": 73}}, "0": {"nearest_atoms_Å": {"O": [2.16, 2.16, 2.22, 2.22, 2.31, 2.32], "Si": [2.53, 2.53], "Zr": [2.65, 2.66]}, "largest_move_of_a_host_atom_Å": 0.48, "the_cell's_moment_μB": 0, "highest_filled_orbital": {"eV": 3.73, "percent_on_the_guest": 80}, "lowest_empty_orbital": {"eV": 5.14, "percent_on_the_guest": 1}}, "-2": {"nearest_atoms_Å": {"O": [2.14, 2.17, 2.24, 2.28, 2.37], "Si": [2.29, 2.53], "Zr": [2.66]}, "largest_move_of_a_host_atom_Å": 0.82, "the_cell's_moment_μB": 0, "highest_filled_orbital": {"eV": 3.57, "percent_on_the_guest": 75}, "lowest_empty_orbital": {"eV": 5.18, "percent_on_the_guest": 4}}}}, "HSE06": {"moments_and_shares": "Hirshfeld's and Voronoi's, in our DFT code", "by_charge": {"+6": {"nearest_atoms_Å": {"O": [1.73, 1.73, 1.82, 1.82]}, "largest_move_of_a_host_atom_Å": 1.79, "the_cell's_moment_μB": 0, "highest_filled_orbital": {"eV": -0.03, "percent_on_the_guest": 0}, "lowest_empty_orbital": {"eV": 4.11, "percent_on_the_guest": 57}}, "+5": {"nearest_atoms_Å": {"O": [1.73, 1.81, 2.02, 2.03, 2.05]}, "largest_move_of_a_host_atom_Å": 1.83, "the_cell's_moment_μB": 1, "moment_on_the_guest_μB": 0.76, "highest_filled_orbital": {"eV": 1.2, "percent_on_the_guest": 56}, "lowest_empty_orbital": {"eV": 4.21, "percent_on_the_guest": 57}}, "+4": {"nearest_atoms_Å": {"O": [1.83, 1.86, 2.06, 2.09, 2.16]}, "largest_move_of_a_host_atom_Å": 1.83, "the_cell's_moment_μB": 2, "moment_on_the_guest_μB": 1.46, "highest_filled_orbital": {"eV": 2.42, "percent_on_the_guest": 57}, "lowest_empty_orbital": {"eV": 4.98, "percent_on_the_guest": 46}}, "+3": {"nearest_atoms_Å": {"O": [2.01, 2.01, 2.07, 2.07, 2.1, 2.1]}, "largest_move_of_a_host_atom_Å": 0.36, "the_cell's_moment_μB": 3, "moment_on_the_guest_μB": 2.14, "highest_filled_orbital": {"eV": 1.66, "percent_on_the_guest": 62}, "lowest_empty_orbital": {"eV": 4.36, "percent_on_the_guest": 41}}, "+2": {"nearest_atoms_Å": {"O": [2.07, 2.07, 2.13, 2.13, 2.13, 2.13]}, "largest_move_of_a_host_atom_Å": 0.38, "the_cell's_moment_μB": 2, "moment_on_the_guest_μB": 1.54, "highest_filled_orbital": {"eV": 2.73, "percent_on_the_guest": 48}, "lowest_empty_orbital": {"eV": 5.11, "percent_on_the_guest": 43}}, "+1": {"nearest_atoms_Å": {"O": [2.13, 2.13, 2.15, 2.15, 2.19, 2.19], "Si": [2.57, 2.58]}, "largest_move_of_a_host_atom_Å": 0.44, "the_cell's_moment_μB": 1, "moment_on_the_guest_μB": 0.84, "highest_filled_orbital": {"eV": 3.64, "percent_on_the_guest": 55}, "lowest_empty_orbital": {"eV": 5.93, "percent_on_the_guest": 48}}, "0": {"nearest_atoms_Å": {"O": [2.14, 2.14, 2.21, 2.21, 2.3, 2.3], "Si": [2.52, 2.52], "Zr": [2.65, 2.65]}, "largest_move_of_a_host_atom_Å": 0.46, "the_cell's_moment_μB": 0, "highest_filled_orbital": {"eV": 4.13, "percent_on_the_guest": 65}, "lowest_empty_orbital": {"eV": 6.33, "percent_on_the_guest": 1}}, "-2": {"nearest_atoms_Å": {"O": [2.14, 2.15, 2.24, 2.26, 2.33], "Si": [2.3, 2.51], "Zr": [2.67]}, "largest_move_of_a_host_atom_Å": 0.82, "the_cell's_moment_μB": 0, "highest_filled_orbital": {"eV": 4.01, "percent_on_the_guest": 60}, "lowest_empty_orbital": {"eV": 6.33, "percent_on_the_guest": 4}}}}, "DD-RSH-CAM": {"moments_and_shares": "Hirshfeld's and Voronoi's, in our DFT code", "by_charge": {"+6": {"nearest_atoms_Å": {"O": [1.72, 1.72, 1.8, 1.8]}, "largest_move_of_a_host_atom_Å": 1.8, "the_cell's_moment_μB": 0, "highest_filled_orbital": {"eV": -0.01, "percent_on_the_guest": 0}, "lowest_empty_orbital": {"eV": 5.73, "percent_on_the_guest": 57}}, "+5": {"nearest_atoms_Å": {"O": [1.7, 1.79, 2.0, 2.01, 2.02]}, "largest_move_of_a_host_atom_Å": 1.85, "the_cell's_moment_μB": 1, "moment_on_the_guest_μB": 0.79, "highest_filled_orbital": {"eV": 1.17, "percent_on_the_guest": 55}, "lowest_empty_orbital": {"eV": 5.97, "percent_on_the_guest": 56}}, "+4": {"nearest_atoms_Å": {"O": [1.81, 1.84, 2.03, 2.07, 2.15]}, "largest_move_of_a_host_atom_Å": 1.85, "the_cell's_moment_μB": 2, "moment_on_the_guest_μB": 1.52, "highest_filled_orbital": {"eV": 2.4, "percent_on_the_guest": 56}, "lowest_empty_orbital": {"eV": 6.73, "percent_on_the_guest": 43}}, "+3": {"nearest_atoms_Å": {"O": [2.01, 2.02, 2.08, 2.08, 2.09, 2.09]}, "largest_move_of_a_host_atom_Å": 0.36, "the_cell's_moment_μB": 3, "moment_on_the_guest_μB": 2.23, "highest_filled_orbital": {"eV": 1.58, "percent_on_the_guest": 62}, "lowest_empty_orbital": {"eV": 6.03, "percent_on_the_guest": 38}}, "+2": {"nearest_atoms_Å": {"O": [2.07, 2.07, 2.12, 2.12, 2.13, 2.13]}, "largest_move_of_a_host_atom_Å": 0.37, "the_cell's_moment_μB": 2, "moment_on_the_guest_μB": 1.6, "highest_filled_orbital": {"eV": 3.28, "percent_on_the_guest": 49}, "lowest_empty_orbital": {"eV": 6.78, "percent_on_the_guest": 36}}, "+1": {"nearest_atoms_Å": {"O": [2.12, 2.12, 2.15, 2.15, 2.19, 2.19], "Si": [2.58, 2.58]}, "largest_move_of_a_host_atom_Å": 0.42, "the_cell's_moment_μB": 1, "moment_on_the_guest_μB": 0.9, "highest_filled_orbital": {"eV": 4.18, "percent_on_the_guest": 56}, "lowest_empty_orbital": {"eV": 7.63, "percent_on_the_guest": 27}}, "0": {"nearest_atoms_Å": {"O": [2.14, 2.14, 2.22, 2.22, 2.3, 2.3], "Si": [2.54, 2.54], "Zr": [2.64, 2.64]}, "largest_move_of_a_host_atom_Å": 0.45, "the_cell's_moment_μB": 0, "highest_filled_orbital": {"eV": 4.55, "percent_on_the_guest": 67}, "lowest_empty_orbital": {"eV": 7.83, "percent_on_the_guest": 1}}, "-2": {"nearest_atoms_Å": {"O": [2.12, 2.13, 2.23, 2.26, 2.31], "Si": [2.29, 2.53]}, "largest_move_of_a_host_atom_Å": 0.8, "the_cell's_moment_μB": 0, "highest_filled_orbital": {"eV": 4.45, "percent_on_the_guest": 60}, "lowest_empty_orbital": {"eV": 7.82, "percent_on_the_guest": 4}}}}}, "structure": {"host": {"relaxed_in": "r²SCAN", "relaxed_by": "our DFT code", "origin_choice": 2, "cell": {"a": 6.623, "c": 5.988}, "sites": [["Zr", "4a", 0, 0.75, 0.125], ["Si", "4b", 0, 0.25, 0.375], ["O", "16h", 0, 0.066, 0.1958]], "starting_structure": "a measured one from the Crystallography Open Database"}, "defect_in_r²SCAN": {"supercell_vectors_Å": [[6.623, -6.623, 5.988], [6.623, 6.623, 5.988], [-6.623, -6.623, 5.988]], "the_16_nearest_atoms_from_the_guest_by_charge_Å": {"+6": [["O", 1.4, -1.0, 0.31], ["O", -1.41, -0.99, -0.31], ["O", -0.25, 0.54, 1.73], ["O", 0.24, 0.54, -1.74], ["O", 1.77, 1.52, 0.37], ["O", -1.77, 1.52, -0.38], ["Zr", 1.78, 0.3, 2.43], ["Zr", -1.78, 0.3, -2.43], ["O", -0.41, -3.07, 1.18], ["O", 0.41, -3.07, -1.18], ["Si", 2.93, 1.55, -0.75], ["Si", -2.93, 1.55, 0.74], ["O", -2.91, 0.46, 1.89], ["O", 2.91, 0.46, -1.89], ["Zr", 1.66, -3.13, 0.75], ["Zr", -1.67, -3.14, -0.76]], "+5": [["O", 1.02, 0.06, -1.41], ["O", -0.2, 1.63, 0.79], ["O", -1.84, 0.18, -0.84], ["O", 1.05, -0.55, 1.67], ["O", -0.04, -2.07, 0.01], ["O", -1.89, -0.65, 1.43], ["Si", 1.26, -2.09, 1.06], ["O", 2.42, 1.61, 0.73], ["Zr", -2.31, 1.56, 1.22], ["Zr", -2.25, -2.07, -0.46], ["Zr", 1.23, -2.11, -2.0], ["O", 2.41, -2.09, -0.05], ["Si", -2.1, 1.47, -1.9], ["O", -0.92, -1.99, -2.33], ["Zr", 1.15, 1.5, 2.63], ["O", 1.37, 2.66, -1.59]], "+3": [["O", -1.98, 0.33, -0.25], ["O", 1.98, 0.33, 0.25], ["O", 0.43, -1.68, -1.16], ["O", -0.43, -1.68, 1.16], ["O", 0.4, 1.44, -1.5], ["O", -0.4, 1.44, 1.5], ["Si", -1.87, 1.67, 0.76], ["Si", 1.87, 1.67, -0.76], ["Zr", -1.86, -1.96, -0.83], ["Zr", 1.86, -1.96, 0.83], ["O", -1.67, -0.57, -2.62], ["O", 1.67, -0.57, 2.62], ["Zr", -1.76, 1.58, -2.29], ["Zr", 1.76, 1.58, 2.29], ["Si", 1.69, -1.76, -2.25], ["Si", -1.69, -1.76, 2.25]], "+2": [["O", -2.04, 0.34, -0.25], ["O", 2.04, 0.34, 0.25], ["O", 0.43, -1.72, -1.19], ["O", -0.43, -1.72, 1.2], ["O", 0.42, 1.45, -1.53], ["O", -0.42, 1.45, 1.53], ["Si", 1.87, 1.66, -0.75], ["Si", -1.87, 1.66, 0.75], ["Zr", -1.8, -1.87, -0.79], ["Zr", 1.79, -1.87, 0.79], ["O", -1.67, -0.53, -2.64], ["O", 1.67, -0.53, 2.64], ["Zr", -1.75, 1.59, -2.28], ["Zr", 1.75, 1.59, 2.28], ["Si", 1.69, -1.76, -2.26], ["Si", -1.69, -1.76, 2.26]], "+1": [["O", -2.11, 0.33, -0.23], ["O", 2.11, 0.33, 0.23], ["O", -0.45, -1.74, 1.19], ["O", 0.45, -1.74, -1.19], ["O", 0.45, 1.47, -1.59], ["O", -0.45, 1.47, 1.59], ["Si", -1.87, 1.62, 0.77], ["Si", 1.88, 1.62, -0.77], ["Zr", -1.75, -1.84, -0.8], ["Zr", 1.76, -1.84, 0.8], ["O", -1.69, -0.56, -2.66], ["O", 1.69, -0.56, 2.66], ["Zr", -1.71, 1.53, -2.23], ["Zr", 1.71, 1.53, 2.23], ["O", -1.78, 2.77, -0.35], ["O", 1.78, 2.77, 0.35]], "0": [["O", -2.13, 0.27, -0.24], ["O", 2.13, 0.27, 0.25], ["O", -0.44, -1.8, 1.23], ["O", 0.44, -1.81, -1.22], ["O", 0.49, 1.49, -1.7], ["O", -0.47, 1.49, 1.71], ["Si", -1.83, 1.56, 0.77], ["Si", 1.84, 1.56, -0.75], ["Zr", -1.71, -1.88, -0.76], ["Zr", 1.72, -1.88, 0.78], ["Zr", -1.67, 1.44, -2.2], ["Zr", 1.68, 1.45, 2.23], ["O", -1.7, -0.63, -2.67], ["O", 1.7, -0.62, 2.68], ["O", -1.77, 2.72, -0.33], ["O", 1.78, 2.72, 0.35]], "-2": [["O", 2.11, 0.15, 0.31], ["O", -2.13, 0.26, -0.34], ["O", 0.44, -1.81, -1.24], ["O", -0.57, 1.46, 1.66], ["Si", 1.38, 1.53, -0.99], ["O", -0.43, -2.02, 1.15], ["Si", -1.88, 1.56, 0.66], ["Zr", 1.72, -1.91, 0.72], ["Zr", -1.72, -1.88, -0.87], ["Zr", 1.64, 1.37, 2.0], ["Zr", -1.51, 1.41, -2.21], ["O", 1.64, -0.67, 2.64], ["O", 0.5, 2.19, -2.26], ["O", 1.71, 2.7, 0.18], ["O", -1.7, -0.65, -2.76], ["Si", -1.69, -1.9, 2.16]]}}}, "notes": {"on all the methods": ["Charges from +6 to −2 were calculated, in a supercell of 96 atoms whose images lie 11.1 Å apart. There, at one mean-value k-point, away from Γ, VASP relaxed 137 defect structures with PBEsol, and then, with r²SCAN, the best at each charge that the defect held. A relaxation stops, often at its first step in the second functional, once it is predicted to gain under 4 meV more in the first or 8 meV in the second (16 after its first step), and that gain is counted. One that runs out of steps may have up to 50 meV left. The size correction (after Kumagai and Oba) uses a static permittivity of 11.9 to 12.6 by axis. Of the structures in PBEsol, 80 began from random places, at charges of +6, +5, +3, +2, +1, 0, −1 and −2. Where PBEsol left other forms near the best there, the lowest few were relaxed in r²SCAN too. Last, ten in PBEsol began from the best structure of a nearby charge, which led to a lower state at a charge of +4. That stage, with its finds carried to nearby charges, lowered the first supercell's own state by 0.56 eV at +4. After all that, one more structure was supplied, since other runs of ours suggested a lower state or a further stable charge. At +6 there was one that we had reached by relaxations, at this charge or others, from a structure that a separate search of ours by DFT had found for the same defect in another supercell. That one was relaxed in r²SCAN in the first supercell and, if it was sound there, in the larger one, which decides. That lowered r²SCAN's own state by 0.78 eV at +6. Each form that we had reached so was also tried in PBEsol at any nearby charge where it seemed promising, and only the best were supplied.", "But for what was supplied, only its likeliest places and some random ones were calculated, so a lower one may have been missed.", "A guest that takes a host atom's site, and leaves that atom between the others, can count as this defect too, but the search often misses such forms. The values aren't compared with those of the two as separate defects, which may cost less.", "Only the nearest neighbours are listed, so longer bonds may be left out.", "Every value leaves out spin–orbit coupling, which in r²SCAN hardly changes the host's gap.", "The host was relaxed with its symmetry kept. On a coarser k-mesh that both codes took, VASP's gap with the supercell's PAW files differs from our DFT code's in HSE06 by +0.007 eV (+0.1%), and in DD-RSH-CAM by +0.024 eV (+0.3%).", "DD-RSH-CAM's share of exact exchange comes from the electronic permittivity in r²SCAN, and wasn't made self-consistent. Fitted to the screening in the random-phase approximation on r²SCAN's bands, its inverse range is 1.47 Å⁻¹.", "The search can still miss a lower structure. In 91 settled defects of a random sample, twelve further random starting structures at each charge that they held lowered the least energy at some Fermi level by over 0.1 eV in 11, in r²SCAN's first supercell. The median of those falls was 0.4 eV (17% of the gap), and the largest 1.9 eV. Counting unstable charges too, 27 of 424 states fell by over 0.1 eV. This record's values include no such further random structures.", "To scale any error here, 0.1 eV is 1.6% of this crystal's gap in HSE06. The tests and other runs of ours that the methods' notes cite mostly used earlier builds of the programs."], "on r²SCAN": ["Aligned by the mean electrostatic potential, HSE06's valence-band top lies 0.82 eV below r²SCAN's, and its conduction-band bottom 0.40 eV above r²SCAN's, whose gap is 5.23 eV with the supercell's settings. Unless it is said below, a deep level stays put while those edges move, so its depth changes by that edge's shift.", "With r²SCAN, VASP also relaxed the states that are stable or nearly so in a larger supercell, of 252 atoms whose images lie 14.5 Å apart, and corrected them likewise. That changed their energies by +0.80 eV at +6, +0.13 eV at +5, +0.03 eV at +4, +0.01 eV at +3, 0.00 eV at +2, 0.00 eV at +1, −0.02 eV at 0, −0.04 eV at −1 and −0.03 eV at −2. The results include those changes, while the structures and the relaxation that follows a capture are the first cell's. Any other charge takes the change of the nearest one that was repeated. Counting from the valence-band top, the first cell alone gave (+6/+3) at 2.16 eV; (+3/+2) at 2.88 eV; (+2/+1) at 3.96 eV; (+1/0) at 4.83 eV; (0/−2) at 5.45 eV. A still larger cell might move (+6/+5) by up to as much again, either way.", "The level (+5/+3) takes more than one electron at once, but there the charge +4 lies 0.06 eV higher, so near that a negative U isn't shown. The level (0/−2) takes more than one electron at once (negative U), and there the charge −1 lies 0.26 eV higher.", "At a charge of +3, with three unpaired electrons and 83% of the atoms' spin on one Mo, it has 6 O at 2.03 to 2.11 Å. At a charge of +5, with one unpaired electron and 80% of the atoms' spin on one Mo, it has 5 O at 1.74 to 2.07 Å, and one Si atom has moved 1.8 Å away from it. At a charge of +2, with two unpaired electrons and 89% of the atoms' spin on one Mo, it has 6 O at 2.08 to 2.15 Å. At a charge of +6, it has 4 O at 1.75 to 1.83 Å, and 2 Si atoms have moved 1.8 Å away from it. At a charge of +1, with one unpaired electron and 84% of the atoms' spin on one Mo, it has 6 O at 2.15 to 2.21 Å and 2 Si at 2.60 Å.", "Of that relaxation, 0.31 eV is the correction for the cell's size, mostly for the ions' polarisation beyond it. The motion and its forces are only those within the cell. By the forces that set off that motion, the phonons' mean energy is 76 meV, and so the Huang–Rhys factor is 12. That makes the band 0.63 eV wide at half its height in the cold, and 0.66 eV at 300 K. The two states' parabolas cross 1.8 eV up, which is the classical barrier to capture without light. Any error in HSE06's gap passes into these energies. Stiff modes rule the phonons' mean energy, so the Huang–Rhys factor is a lower bound. This isn't the light of a transition within Mo's own d or f shells, which wasn't calculated. The electron is taken from its band's edge, though by this method it first traps itself in this crystal, by 0.57 eV, which would lower the zero-phonon line by as much. In our tests of an earlier version of this method in GaN, emission peaks were 0.15 to 0.9 eV too low, or 4 to 26% of its gap.", "Where Mo has a partly filled d or f shell, its levels are less sure, since r²SCAN misplaces such a shell. At a charge of +6 the correction for the cell's size is 5.6 eV. It takes the charge as a point, and hasn't been tested here at so high a charge, so what rests on that state is less sure than usual.", "With the Fermi level less than 1.76 eV above the valence-band top its energy is below zero, so it would form until it had pushed the Fermi level back.", "The size correction reaches 5.6 eV in the first supercell, so the energy at a charge of +6, +5, +4 and +3 is less sure. Its structure at a charge of 0 and −2 isn't described here, and may differ by bonds that are broken or made. HSE06 often makes so wide a gap too narrow, by a few tenths of an eV or, in the widest, by over 2 eV, so levels may lie further from one edge or both than is given, and one just inside the true gap may be missed. The edges' error also passes into the formation energies of charged states, and of those with a shallow or localised carrier.", "The chemical potentials rest on energies at 0 K in r²SCAN, by our DFT code, of the elements, the host and any competing phases, each relaxed within its symmetry and searched for lower magnetic states in small cells. Those phases were picked from lists of known and predicted crystals by earlier calculations and learned potentials' estimates, so one may have been missed. Unmeasured cells that seem to be only the host with a little of the guest weren't counted."], "on HSE06": ["Our DFT code then relaxed the perfect cell and ten of the defect's structures in HSE06, on the same lattice. The perfect cell's atoms moved by up to 0.01 Å, which gained 0.01 eV, and the defect's structures were given the same moves beforehand. The valence-band top and the gap of 6.46 eV are HSE06's by our DFT code for the crystal's own cell, whose atoms were relaxed likewise, but on a k-mesh and with its symmetry kept. That widened the gap by 0.01 eV.", "At each structure's end our DFT code searched for a lower electronic state, with the net spin free. The atoms were held in that search, so it can miss a state that is lower only once they have moved. For the states that count it found none more than 0.03 eV lower.", "Last, this hybrid relaxed the defect straight from each supplied structure. At +6 that gave the state that counts, whose gain on relaxing is from there.", "With r²SCAN, VASP also relaxed the states that are stable or nearly so in a larger supercell, of 252 atoms whose images lie 14.5 Å apart, and corrected them likewise. That changed their energies by +0.80 eV at +6, +0.13 eV at +5, +0.03 eV at +4, +0.01 eV at +3, 0.00 eV at +2, 0.00 eV at +1, −0.02 eV at 0, −0.04 eV at −1 and −0.03 eV at −2. HSE06 wasn't run in that cell, and its energies at those charges are given the same changes. A still larger cell might move a level by up to as much again, either way. Any other charge takes the change of the nearest one that was repeated.", "As the Fermi level rises through the gap, the defect's charge goes from +6 to +5, then +4, then +3, then +2, then +1, then 0, then −2. (+6/+5) lies 1.22 eV above the valence-band top and 5.24 eV below the conduction-band bottom. (+5/+4) lies 2.04 eV above the valence-band top and 4.42 eV below the conduction-band bottom. (+4/+3) lies 2.09 eV above the valence-band top and 4.37 eV below the conduction-band bottom. (+3/+2) lies 2.89 eV above the valence-band top and 3.56 eV below the conduction-band bottom. (+2/+1) lies 4.05 eV above the valence-band top and 2.41 eV below the conduction-band bottom. (+1/0) lies 4.93 eV above the valence-band top and 1.53 eV below the conduction-band bottom. (0/−2) lies 5.52 eV above the valence-band top and 0.93 eV below the conduction-band bottom. It takes more than one electron at once (negative U), and there the charge −1 lies 0.28 eV higher.", "Counting from the valence-band top, the study from r²SCAN's energies, in HSE06's gap of 6.45 eV on r²SCAN's structure, has (+6/+5) at 1.52 eV; (+5/+3) at 2.08 eV; (+3/+2) at 2.87 eV; (+2/+1) at 3.96 eV; (+1/0) at 4.81 eV; (0/−2) at 5.44 eV.", "At a charge of +4, with two unpaired electrons and 73% of the atoms' spin on one Mo, it has 5 O at 1.83 to 2.16 Å, and one Si atom has moved 1.8 Å away from it. At a charge of +5, with one unpaired electron and 72% of the atoms' spin on one Mo, it has 5 O at 1.73 to 2.05 Å, and one Si atom has moved 1.8 Å away from it. At a charge of +3, with three unpaired electrons and 71% of the atoms' spin on one Mo, it has 6 O at 2.01 to 2.10 Å. At a charge of +6, it has 4 O at 1.73 to 1.82 Å, and 2 Si atoms have moved 1.8 Å away from it. At a charge of +2, with two unpaired electrons and 77% of the atoms' spin on one Mo, it has 6 O at 2.07 to 2.13 Å.", "The defect's own relaxation in HSE06 gained 0.05 eV at +6, 0.05 eV at +5, 0.04 eV at +4, 0.02 eV at +3, 0.03 eV at +2, 0.03 eV at +1, 0.03 eV at 0, 0.03 eV at −1 and 0.05 eV at −2.", "At a charge of +3 the defect can capture an electron from the conduction-band bottom, which frees 3.56 eV. The atoms then move, by 1.7 amu^½ Å in mass-weighted distance, and give 0.96 eV to phonons, so the emission peaks at 2.60 eV. Of that relaxation, 0.32 eV is the correction for the cell's size, mostly for the ions' polarisation beyond it. The motion and its forces are only those within the cell. By the forces that set off that motion, the phonons' mean energy is 78 meV, and so the Huang–Rhys factor is 12. That makes the band 0.65 eV wide at half its height in the cold, and 0.68 eV at 300 K. The two states' parabolas cross 1.8 eV up, which is the classical barrier to capture without light. Any error in HSE06's gap passes into these energies. Stiff modes rule the phonons' mean energy, so the Huang–Rhys factor is a lower bound. This isn't the light of a transition within Mo's own d or f shells, which wasn't calculated. This hybrid's light, as it's calculated here, wasn't checked against measurement.", "Where Mo has a partly filled d or f shell, its levels are less sure, since its starting structures and spins come mostly from semilocal functionals, and a hybrid too can misplace such a shell. At a charge of +6 the correction for the cell's size is 4.3 eV. It takes the charge as a point, and hasn't been tested here at so high a charge, so what rests on that state is less sure than usual.", "The charge +4 is stable by only 0.02 eV, which is within this method's error, so it may not be stable at all. HSE06 often makes so wide a gap too narrow, by a few tenths of an eV or, in the widest, by over 2 eV, so levels may lie further from one edge or both than is given, and one just inside the true gap may be missed."], "on DD-RSH-CAM": ["Our DFT code then relaxed the perfect cell and ten of the defect's structures in DD-RSH-CAM, on the same lattice. The perfect cell's atoms moved by up to 0.01 Å, which gained 0.12 eV, and the defect's structures were given the same moves beforehand. The valence-band top and the gap of 8.00 eV are DD-RSH-CAM's by our DFT code for the crystal's own cell, whose atoms were relaxed likewise, but on a k-mesh and with its symmetry kept. That narrowed the gap by 0.01 eV. DD-RSH-CAM's share of exact exchange falls from 100% at short range to 26% at long range, which is the inverse of the crystal's electronic permittivity, and is half way between at 0.3 Å. Where a band edge is made of d levels whose shell isn't full, DD-RSH-CAM's gap can be far too wide: by 1 to 3 eV in the monoxides from MnO to NiO (Liu et al., 2020, J. Phys.: Condens. Matter 32, 015502). In our tests it is 0.7 eV too wide in TiO₂, whose shell is empty, and in LiCoO₂, whose cobalt has no moment, it is 6.5 eV where HSE06 gives 4.2.", "At each structure's end our DFT code searched for a lower electronic state, with the net spin free. The atoms were held in that search, so it can miss a state that is lower only once they have moved. For the states that count it found none more than 0.03 eV lower.", "Last, this hybrid relaxed the defect straight from each supplied structure. At +6 that gave the state that counts, whose gain on relaxing is from there.", "With r²SCAN, VASP also relaxed the states that are stable or nearly so in a larger supercell, of 252 atoms whose images lie 14.5 Å apart, and corrected them likewise. That changed their energies by +0.80 eV at +6, +0.13 eV at +5, +0.03 eV at +4, +0.01 eV at +3, 0.00 eV at +2, 0.00 eV at +1, −0.02 eV at 0, −0.04 eV at −1 and −0.03 eV at −2. DD-RSH-CAM wasn't run in that cell, and its energies at those charges are given the same changes. A still larger cell might move a level by up to as much again, either way. Any other charge takes the change of the nearest one that was repeated.", "As the Fermi level rises through the gap, the defect's charge goes from +6 to +5, then +4, then +3, then +2, then +1, then 0, then −2. (+6/+5) lies 2.04 eV above the valence-band top and 5.95 eV below the conduction-band bottom. (+5/+4) lies 2.87 eV above the valence-band top and 5.12 eV below the conduction-band bottom. (+4/+3) lies 2.97 eV above the valence-band top and 5.02 eV below the conduction-band bottom. (+3/+2) lies 4.05 eV above the valence-band top and 3.95 eV below the conduction-band bottom. (+2/+1) lies 5.22 eV above the valence-band top and 2.78 eV below the conduction-band bottom. (+1/0) lies 6.10 eV above the valence-band top and 1.89 eV below the conduction-band bottom. (0/−2) lies 6.68 eV above the valence-band top and 1.32 eV below the conduction-band bottom. It takes more than one electron at once (negative U), and there the charge −1 lies 0.30 eV higher.", "Counting from the valence-band top, the study from r²SCAN's energies, in HSE06's gap of 6.4 eV, has (+6/+5) at 1.52 eV; (+5/+3) at 2.08 eV; (+3/+2) at 2.87 eV; (+2/+1) at 3.96 eV; (+1/0) at 4.81 eV; (0/−2) at 5.44 eV.", "At a charge of +4, with two unpaired electrons and 76% of the atoms' spin on one Mo, it has 5 O at 1.81 to 2.15 Å, and one Si atom has moved 1.9 Å away from it. At a charge of +5, with one unpaired electron and 74% of the atoms' spin on one Mo, it has 5 O at 1.70 to 2.02 Å, and one Si atom has moved 1.9 Å away from it. At a charge of +3, with three unpaired electrons and 74% of the atoms' spin on one Mo, it has 6 O at 2.01 to 2.09 Å. At a charge of +6, it has 4 O at 1.72 to 1.80 Å, and 2 Si atoms have moved 1.8 Å away from it. At a charge of +2, with two unpaired electrons and 80% of the atoms' spin on one Mo, it has 6 O at 2.07 to 2.13 Å.", "The defect's own relaxation in DD-RSH-CAM gained 0.21 eV at +6, 0.20 eV at +5, 0.16 eV at +4, 0.07 eV at +3, 0.06 eV at +2, 0.06 eV at +1, 0.05 eV at 0, 0.07 eV at −1 and 0.11 eV at −2.", "At a charge of +2 the defect can capture a hole from the valence-band top, which frees 4.05 eV. The atoms then move, by 1.7 amu^½ Å in mass-weighted distance, and give 1.08 eV to phonons, so the emission peaks at 2.97 eV. Of that relaxation, 0.39 eV is the correction for the cell's size, mostly for the ions' polarisation beyond it. The motion and its forces are only those within the cell. By the forces that set off that motion, the phonons' mean energy is 78 meV, and so the Huang–Rhys factor is 14. That makes the band 0.68 eV wide at half its height in the cold, and 0.72 eV at 300 K. The two states' parabolas cross 2.0 eV up, which is the classical barrier to capture without light. Any error in DD-RSH-CAM's gap passes into these energies. Stiff modes rule the phonons' mean energy, so the Huang–Rhys factor is a lower bound. This isn't the light of a transition within Mo's own d or f shells, which wasn't calculated. This hybrid's light, as it's calculated here, wasn't checked against measurement.", "Where Mo has a partly filled d or f shell, its levels are less sure, since its starting structures and spins come mostly from semilocal functionals, and a hybrid too can misplace such a shell. At a charge of +6 the correction for the cell's size is 4.2 eV. It takes the charge as a point, and hasn't been tested here at so high a charge, so what rests on that state is less sure than usual.", "The charge +4 is stable by only 0.05 eV, which is within this method's error, so it may not be stable at all."]}, "run_times": ["HSE06 single point, with a search for lower states, in our DFT code, 2 runs (96 to 97 atoms): 385 to 904 s each on 8 vCPUs (AMD EPYC, Intel Xeon).", "HSE06 relaxation, with a search for lower states, in our DFT code, 10 runs (96 to 97 atoms): 219 to 2,626 s each on 8 vCPUs (AMD EPYC, Intel Xeon).", "HSE06 band edges of the host in our DFT code (12 atoms): 14 s on 16 vCPUs (AMD EPYC).", "HSE06 relaxation of the host's own cell in our DFT code (12 atoms): 37 s on 8 vCPUs (Intel Xeon).", "HSE06 band edges of the host in our DFT code (12 atoms): 145 s on 8 vCPUs (Intel Xeon).", "DD-RSH-CAM single point, with a search for lower states, in our DFT code, 2 runs (96 to 97 atoms): 680 to 823 s each on 8 vCPUs (AMD EPYC, Intel Xeon).", "DD-RSH-CAM relaxation, with a search for lower states, in our DFT code, 10 runs (96 to 97 atoms): 500 to 6,499 s each on 8 vCPUs (AMD EPYC, Intel Xeon).", "DD-RSH-CAM band edges of the host in our DFT code (12 atoms): 18 s on 16 vCPUs (AMD EPYC).", "DD-RSH-CAM relaxation of the host's own cell in our DFT code (12 atoms): 68 s on 8 vCPUs (AMD EPYC).", "DD-RSH-CAM band edges of the host in our DFT code (12 atoms): 216 s on 8 vCPUs (Intel Xeon).", "HSE06 relaxation, with a search for lower states, in our DFT code (97 atoms): 20 s on one H100.", "DD-RSH-CAM relaxation, with a search for lower states, in our DFT code (97 atoms): 33 s on one H100.", "HSE06 single point of a reference in our DFT code (1 atoms): 21 s on 8 vCPUs (AMD EPYC).", "r²SCAN single point, with a search for lower states, in our DFT code, 8 runs (96 to 97 atoms): 43 to 384 s each on 8 vCPUs (AMD EPYC, AMD EPYC 9755, Intel Xeon).", "r²SCAN single point of a reference in our DFT code (1 atoms): 4 s on 8 vCPUs (AMD EPYC).", "G₀W₀ of the host in our DFT code (12 atoms): 8 s on 16 vCPUs (AMD EPYC).", "G₀W₀ of a doped supercell in our DFT code, 3 runs (97 atoms): 161 to 224 s each on 16 vCPUs (AMD EPYC 9755, Intel Xeon)."]}